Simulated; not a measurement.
{"formula": "K3UCl6", "space_group": "P2_1/c", "property": "refractive index and optical absorption", "method": {"name": "r²SCAN+U by independent particles, moved to HSE06's gap, without excitons, local fields, phonons or spin–orbit coupling", "program": "dft", "known_error": "We have no test on magnets, and in our tests on 54 other crystals with direct gaps over 1.2 eV, it missed the refractive index measured below the gap by 3% on average."}, "notes": ["In a magnet one shift for all transitions is crude, and those within an ion's own shell, which colour many such crystals, are missing. With uranium, spin–orbit coupling could lower the edge by anything from almost nothing to about 1.2 eV, and no value from this spectrum is corrected for that. If p, d or f levels of uranium form a band edge, spin–orbit coupling mixes them, which can brighten a weak or forbidden transition, though not one that parity forbids, and can shrink the spread between polarisations. r²SCAN+U misplaces the f levels of uranium, so the transitions from or to them are unreliable.", "Spin–orbit coupling, which is left out, splits a partly filled f shell, and may change the gap and this spectrum markedly.", "The onsets share the error of HSE06's gap. We have no test on such magnets, and in our tests on four magnetic dioxides of actinides HSE06 missed the measured gap by 0.3 eV on average.", "Coordinates of k are in the reciprocal axes of the conventional cell.", "The remaining notes are on the crystal's structure and ground state.", "The ground state's moments on uranium are the spins alone, without the orbital moments that spin–orbit coupling brings. The real moments on uranium, and their order, may be quite different, or they may vanish.", "In our tests on UO₂, CeO₂ and CeF₃, the gap in r²SCAN+U was about 1 to 3 eV too narrow (against the measured gaps in Chen and Kaltsoyannis, J. Phys. Chem. C 126, 11426, 2022; Lukens et al., Chemical Science, 2023; and Itoh et al., Journal of Luminescence, 2009).", "With spin–orbit coupling a gap in r²SCAN+U is usually too narrow, so it needn't be nearer the real one than the gap without.", "r²SCAN+U can choose the wrong magnetic order, or give one to a crystal that really has none."], "caution": "The crystal's structure or ground state is in some doubt; see the notes after the results.", "values": {"refractive_index_at_long_wavelengths": 1.64, "electronic_permittivity": 2.69, "refractive_index_at_589_nm": 1.68, "birefringence_at_long_wavelengths": 0.008, "birefringence_at_589_nm": 0.009, "abbe_number": 19, "onset_of_direct_absorption_at_1_per_μm_eV": 3.21, "onset_above_band_gap_eV": 0.07, "onset_of_direct_absorption_at_10_per_μm_eV": 3.35, "direct_absorption_at_589_nm_per_μm": 0, "efficiency_of_an_ideal_solar_cell_0.5_μm_thick_by_direct_absorption_percent": 2.0}, "structure": {"cell": {"a": 7.494, "b": 8.048, "c": 12.875, "beta": 123.13}, "sites": [["K", "2a", 0, 0, 0], ["K", "4e", 0.2096, 0.0772, 0.7395], ["U", "2d", 0.5, 0, 0.5], ["Cl", "4e", 0.1424, 0.1795, 0.4416], ["Cl", "4e", 0.2464, 0.7161, 0.4173], ["Cl", "4e", 0.4035, 0.0665, 0.2632]], "relaxed_in": "r²SCAN+U (U = 1 eV on uranium)", "starting_structure": "a calculated one from the Alexandria database"}, "ground_state": {"method": "r²SCAN+U", "program": "dft", "energy_above_hull_meV_per_atom": 25, "magnetic_order": "ferromagnetic", "kind_of_order_is_decided_in_this_method": false}, "notes_on_the_results": {"notes": ["Every transition is moved up by 0.48 eV, which makes the least direct gap 3.14 eV, as in HSE06. That is also its band gap, to within 0.02 eV.", "The transition across r²SCAN+U's least direct gap, at the zone-boundary point k = (0.5, 0, 0), is forbidden or nearly so: its Kane energy 2|p|²/m is under 0.01 eV. No transition at that point up to 3.0 eV higher has a mean Kane energy of 1 eV.", "Some polarisation reaches 1 per μm at 3.18 eV, and at 3.33 eV all of them do, a spread of 0.14 eV. The first polarisation lies along a and the last along b, 90° apart. In between, the strongest absorption falls back to 0.32 per μm, at 3.30 eV.", "Up to 10 eV, the mean ε₂, smoothed by 0.1 eV, has peaks of 1.5 at 3.4 eV, 3.1 at 7.7 eV and 3.8 at 9.6 eV.", "Sunlight (AM1.5G) offers 1.2 mA/cm² above the band gap of 3.13 eV, of which a film 500 nm thick on a mirror, with no reflection at its front, absorbs 0.8. With only the radiative loss of a perfect absorber with that gap, a film's efficiency would be 2.0%.", "The remaining notes are on the crystal's structure and ground state.", "The magnetic order is undecided, since the lowest states are too close to rank with confidence. The spins lie 7.5 Å or more apart and hardly couple, so they would be paramagnetic at all but the lowest temperatures."]}, "run_times": {"this_property": ["HSE06 single point with band energies, 2 runs (20 atoms, 12 k-points, bands at 7 k-points, spin-polarised): 9.8 to 12 min each on 32 vCPUs (Intel Xeon).", "PBEsol+U single point, 2 runs (20 atoms, 4 k-points, spin-polarised): 30 s to 4.6 min each on 4 vCPUs (Intel Xeon).", "PBEsol+U search for the lowest filling of the orbitals (20 atoms, 4 k-points, spin-polarised, light settings): 4.6 min on 4 vCPUs (Intel Xeon).", "r²SCAN+U single point with independent-particle optics, 2 runs (20 atoms, 72 k-points, spin-polarised): 3.1 min (1 k-point for the optics, 70 empty bands) and 31 min (136 empty bands, k·p interpolation between the k-points) on 16 vCPUs (Intel Xeon).", "Together these used 21 vCPU-hours."]}}